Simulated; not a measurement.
{"formula": "Li3Hg", "space_group": "Fm-3m", "property": "optical response and colour of a metal", "method": {"name": "r²SCAN", "program": "dft", "known_error": "In our tests on 21 metals, its reflectance near 633 nm missed the measured one by 4 percentage points in the median, but by 19 to 28 in copper, TiN and AuAl₂, and in an earlier test by 38 in VN."}, "notes": ["The spectrum is that of independent particles, without local fields or spin–orbit coupling. The free electrons' damping isn't calculated, but taken as 0.1 eV. The transitions between bands are smeared by 0.1 eV, and their lifetimes, which would smooth peaks and dips, are left out.", "A reflectance is a flat surface's at normal incidence, and the colour is that of its mirror reflection in daylight. They and ε are means over polarisations. The film is free-standing and has that mean ε, and the sunlight is AM1.5G. The sphere is far smaller than the wavelength, and a value for a range is a mean over photon energy. The dip is the lowest clear local minimum from 390 to 750 nm, and its place is only rough.", "The lowest plasmon is taken as the first energy at which ε₁ rises through zero with an ε₂ under 2, or under 5 if that zero is sharp. The strongest peak of energy loss can lie far higher."], "structure": {"cell": {"a": 6.504}, "sites": [["Li", "4a", 0, 0, 0], ["Li", "8c", 0.25, 0.25, 0.25], ["Hg", "4b", 0.5, 0.5, 0.5]], "relaxed_in": "r²SCAN", "starting_structure": "a measured one from the Crystallography Open Database"}, "values": {"unscreened_plasma_energy_of_free_electrons_eV": 6.8, "lowest_plasmon_eV": 5.07, "interband_onset_eV": null, "reflectance_percent": {"450 nm": 85, "550 nm": 89, "633 nm": 90, "650 nm": 90}, "permittivity_at_633_nm": {"ε1": -15, "ε2": 3.5}, "dip_in_reflectance": {"wavelength_nm": 400, "reflectance_percent": 36}, "interband_ε2": {"0.5 eV": 29, "0.75 eV": 50, "1 eV": 31, "1.25 eV": 12, "1.5 eV": 6.8, "2 eV": 2.6, "3 eV": 2.1, "5 eV": 1.4}, "plasmonic_quality_−ε1/ε2_at_633_nm": 4.5, "colour_CIELAB": {"L*": 96, "a*": -2, "b*": 5, "C*": 6}, "sunlight_absorbed_by_an_opaque_piece_percent": 14, "daylight_through_a_10_nm_film_percent": 57, "absorption_of_a_small_sphere_in_water_um2_per_um3": {"400 to 700 nm": 51, "700 to 1350 nm": 1.6}, "mean_interband_ε2_from_800_to_2500_nm": 27}, "ground_state": {"method": "r²SCAN", "program": "dft", "energy_above_hull_meV_per_atom": 0, "magnetic_order": "none"}, "notes_on_the_results": {"notes": ["With the transitions between bands, the lowest plasmon lies at 5.07 eV, where the mean ε₁ rises through zero and ε₂, with the free electrons' part, is 1.5.", "Up to 8 eV, the mean ε₂ of the transitions between bands has local peaks of 50 at 0.8 eV, 4.7 at 3.3 eV, 3.3 at 5.7 eV and 2.1 at 7.6 eV. It is already over 1 at 0.3 eV, the lowest energy that is looked at, so no onset is given. But it falls under 1 higher up. Counting only energies below 5 eV, it stays there longest from 2.64 eV, and that stretch ends at 2.90 eV. A clear window, in which it stays under 1 just above the plasmon, is looked for only where the plasmon lies under 5 eV.", "Between 0.5 and 5 eV, a small sphere of it in water absorbs with its most prominent peak at 2.86 eV, where its cross-section for each volume is 286 μm² per μm³ and ε is −3.6 + 1.1i. The sphere's plasmon needs ε₁ near −3.5 and a small ε₂."]}, "run_times": {"this_property": ["r²SCAN single point with independent-particle optics (4 atoms, 1,024 k-points, 22 empty bands): 13 s on 4 vCPUs (AMD EPYC)."]}}